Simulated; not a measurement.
{"formula": "BaGd2ZnO5", "space_group": "Pnma", "property": "relaxed structure and ground state", "method": {"name": "revPBE", "program": "dft", "in_general": "The crystal is relaxed with density functional theory in a plane-wave PAW code, using revPBE, a GGA functional, with spin. DFT starts from a learned potential's guess (PET-MAD or PET-OMat) where that lies near the starting structure, and from the starting structure too where the guess goes far. A few collinear magnetic orders are tried wherever a moment survives, and the relaxation keeps the starting symmetry unless such an order lowers it. All this is at 0 K, for perfectly ordered crystals, without zero-point energy, spin–orbit coupling, a Hubbard U or long-range dispersion forces."}, "values": {"volume_Å3_per_atom": 14.95, "density_g_per_cm3": 7.37, "formation_energy_eV_per_atom": -2.652, "band_gap_eV": 2.69, "least_direct_gap_eV": 2.76, "magnetic_order": "ferrimagnetic", "net_spin_moment_μB_per_formula_unit": 0.0, "largest_atomic_spin_moment_μB": 6.81}, "structure": {"cell": {"a": 12.639, "b": 5.846, "c": 7.285}, "sites": [["Ba", "4c", 0.1008, 0.25, 0.0772], ["Gd", "4c", 0.208, 0.25, 0.6164], ["Gd", "4c", 0.4256, 0.25, 0.8977], ["Zn", "4c", 0.3507, 0.25, 0.3074], ["O", "4c", 0.4018, 0.25, 0.5689], ["O", "8d", 0.0663, 0.5035, 0.6638], ["O", "8d", 0.2243, 0.0026, 0.3533]], "relaxed_in": "revPBE", "starting_structure": "a measured one from the Crystallography Open Database", "before_relaxation": {"space_group": "Pnma", "cell": {"a": 12.497, "b": 5.776, "c": 7.16}, "sites": [["Ba", "4c", 0.0994, 0.25, 0.0758], ["Gd", "4c", 0.2075, 0.25, 0.6194], ["Gd", "4c", 0.4253, 0.25, 0.898], ["Zn", "4c", 0.351, 0.25, 0.3095], ["O", "4c", 0.3993, 0.25, 0.5745], ["O", "8d", 0.0684, 0.5058, 0.6685], ["O", "8d", 0.2219, 0.0032, 0.3558]]}}, "measured": ["Measured at an unlisted temperature: a = 12.497 Å, b = 5.776 Å and c = 7.160 Å (Nakamura et al., Journal of the Ceramic Society of Japan 126, 292, 2018; COD 1549362). The relaxed volume is 4.2% larger. In the measured cell, the relaxed fractional coordinates put every atom within 0.06 Å of its measured place."], "notes_on_the_results": {"notes": ["Relaxed BaGd₂ZnO₅: space group Pnma, 36 atoms in the primitive cell, 14.95 Å³ per atom, 7.37 g/cm³", "Neighbours: Ba has 11 O at 2.73 to 3.38 Å and 1 Zn at 3.27 Å. Gd1 and Gd2 have 7 O at 2.35 to 2.47 Å and 1 Zn at 2.88 to 3.13 Å. Zn has 5 O (1 at 2.01, 2 at 2.07 and 2 at 2.18 Å) and 2 Gd at 2.88 and 3.13 Å [ZnO₅ square pyramid]. O1 has 1 Zn at 2.01 Å, 2 Gd at 2.41 and 2.47 Å and 3 Ba (1 at 2.73 and 2 at 2.92 Å). O2 and O3 have 1 Zn at 2.07 to 2.18 Å, 3 Gd at 2.35 to 2.43 Å and 2 Ba at 2.93 to 3.38 Å. The shortest Gd–Gd distance is 3.43 Å and Ba–Gd 3.62 Å.", "Formation energy: −2.652 eV per atom, from bcc Ba (space group Im-3m), ferromagnetic hcp Gd (space group P6_3/mmc), hcp Zn (space group P6_3/mmc) and O₂ molecules.", "Magnetism: ferrimagnetic, with no net moment. Its opposed Gd moments are equal, as in an antiferromagnet, and it counts as ferrimagnetic only because no symmetry relates their sites. Spins are opposed in all of the Gd1–Gd2 pairs at 3.43 Å and in all at 3.57 Å. The pairs that O bridges at over 140° are Gd–O–Gd at 4.79 Å (164°), all parallel. The moments within atomic spheres, whose radii are about 0.4 of each atom's shortest bond and so grow with it, are Gd1 6.81, Gd2 −6.81 μB.", "This is the lowest state found from 52 collinear starts. On the structure relaxed from parallel spins, rougher runs with fewer k-points give the states these energies in meV per Gd, by the share of pairs that are opposed: this order (all of Gd1–Gd2 at 3.43 Å, all at 3.57 Å, all at 3.73 Å, none of Gd1–Gd1 at 4.79 Å and all of Gd1–Gd2 at 5.91 Å), −4.6; all of Gd1–Gd2 at 3.43 Å, none at 3.57 Å, all at 3.73 Å, none of Gd1–Gd1 at 4.79 Å and all of Gd1–Gd2 at 5.91 Å, −4.3; all of Gd1–Gd2 at 3.43 Å, all at 3.57 Å, half at 3.73 Å, half of Gd1–Gd1 at 4.79 Å and all of Gd1–Gd2 at 5.91 Å, −4.3; all of Gd1–Gd2 at 3.43 Å, all at 3.57 Å, none at 3.73 Å, all of Gd1–Gd1 at 4.79 Å and all of Gd1–Gd2 at 5.91 Å, −3.9; parallel, 0. With the full k-points, and relaxed only where that promised a gain, this state lies 4.6 meV per Gd below parallel spins. This order promised next to none, so its structure is the one to which the parallel start relaxed. The list leaves out further states, from −4.3 up.", "Band gap (revPBE): 2.69 eV, from the top of the valence bands at Γ in the spin of the negative moments to the bottom of the conduction bands at Γ in the other. The least direct gap within one spin is 2.76 eV, at Γ."]}, "run_times": {"this_calculation": ["The learned potential PET-OMat, first guess at the structure, which DFT may not use (36 atoms): 7 s on 4 vCPUs (AMD EPYC).", "revPBE single point, 46 runs (36 atoms, spin-polarised): from 19 s (12 k-points, light settings) to 63 s (16 k-points) on 4 vCPUs (AMD EPYC), summing to 21 min.", "revPBE single point, 11 runs (spin-polarised): from 11 s (72 atoms, 8 k-points, light settings) to 48 s (36 atoms, 105 k-points) on 16 vCPUs (AMD EPYC), summing to 3.8 min.", "revPBE relaxation (36 atoms, 16 k-points, spin-polarised, 6 steps): 22 s on 16 vCPUs (AMD EPYC).", "revPBE single point with band energies, 5 runs (36 atoms, 105 k-points, spin-polarised): from 33 s to 86 s (both of those: bands at 6 k-points) on 16 vCPUs, summing to 4.3 min.", "Together these used 3.6 vCPU-hours."]}}